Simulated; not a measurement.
{"property": "migration barrier of a dopant or an impurity", "host": "La2O3", "host_structure": "hexagonal", "guest": "Si", "defect": "interstitial Si", "charge": 0, "unpaired_electrons": 0, "choice_of_charge": "A rough first look in r²SCAN tried the charges +4, +2 and 0. This one was taken as the lowest of those over part of the gap. It needn't be the stable one at a given Fermi level.", "definition": "The highest point of the lowest path that was found on which the guest can travel without end in at least one direction, counted from the defect's lowest form (a form is a relaxed local minimum), at a fixed charge and spin. As for diffusion in equilibrium, the path needn't pass through that form, though a guest that starts there has to get out of it first. The guest may take a host atom's site while that atom stays beside it (within 3.3 Å for the lowest form, unless the path has a lower one, and about 4.7 Å on the way, or 0.3 Å more in the larger cell). It leaves out the energy to form the defect, and any trapping at others.", "method": "Plane-wave PAW DFT in our DFT code, on the host's r²SCAN lattice, with the supercell fixed and all atoms free. Forms were relaxed from many starts and joined by climbing-image elastic bands, in r²SCAN at 420 eV, in 90 sites with one mean-value k-point. The search then went on from its low forms and hops in 240 sites with the Γ point. In all it took 178 relaxations and 154 bands in r²SCAN. r²SCAN's barrier is from single points on the deciding structures, at 520 eV with one mean-value k-point. HSE06's adds to each of those the change from r²SCAN to HSE06 in the 90-site cell, where both relaxed the forms and the bands. HSE06 had no search of its own. The barrier has no spin polarisation. Single points at 420 eV, with the searches' k-points, then tested the lowest form and the highest saddle against r²SCAN's triplet and, if that lay under 2.5 eV above, against a start with opposite spins. Warnings about magnetism can come from those. There is no zero-point, thermal, spin–orbit or added dispersion term.", "known_errors": "Against measured barriers of interstitials, r²SCAN missed 13 in covalent semiconductors, mostly silicon, by 0.11 eV on average (at worst 0.75 too low); 5 of H, Li and He in TiO₂, SnO₂ and In₂O₃ by 0.42 eV on average (at worst 1.15 too low); and 10 loosely measured ones, most in nitrides, by 0.43 eV on average (at worst 1.15 too low). HSE06 did about as well. None was of a halogen or in HfO₂, ZrO₂ or Al₂O₃, and a measured barrier can include trapping or be along a harder direction. The search can miss a lower form or path. A second one, with other random starts and twice the effort, moved 3 of 97 barriers by over 0.1 eV. VASP, on the same structures, came within 0.02 eV of 18 r²SCAN barriers of closed-shell defects in hosts with a gap, on average, and 0.11 at worst.", "migration_barrier_eV": {"r2SCAN": 0.98, "HSE06": 1.0}, "r2SCAN_barrier_is_for_travel": "within the (0 0 1) plane", "directions": {"about": "These are r²SCAN's as relaxed, and those by extent count from form A. Directions and planes are in the conventional cell, and stand for their equivalents, which together may span more dimensions than one path does. All but the lowest had a lighter search, and so are upper bounds.", "r2SCAN_barriers_by_extent_of_travel_eV": {"within the (0 0 1) plane": 0.98, "in all three dimensions": 1.48}}, "path": {"about": "Structures and energies here are r²SCAN's as relaxed, before the final single points, and energies count from form A. A letter stands for all of a form's copies by symmetry, and a hop may be taken either way. Up to five of the lowest forms are listed, with those on the path. Other atoms than those named may lie well off their sites.", "forms": {"A": {"r2SCAN_energy_eV": 0.0, "is": "Si between the sites. Nearest to the guest are 2 O at 1.75 Å."}, "B": {"r2SCAN_energy_eV": 0.0, "is": "Si between the sites. Nearest to the guest are 2 O at 1.74 to 1.75 Å."}, "C": {"r2SCAN_energy_eV": 0.03, "is": "Si between the sites. Nearest to the guest are 2 O at 1.73 to 1.76 Å."}, "D": {"r2SCAN_energy_eV": 0.08, "is": "Si between the sites. Nearest to the guest are 2 O at 1.74 Å."}, "E": {"r2SCAN_energy_eV": 0.14, "is": "Si between the sites. Nearest to the guest are 2 O at 1.76 Å."}}, "hops": [{"hop": 1, "between": ["B", "A"], "largest_moves": "O by 1.0 Å", "r2SCAN_energies_along_it_eV": [0.0, 0.04, 0.07, 0.06, 0.0]}, {"hop": 2, "between": ["B", "E"], "largest_moves": "Si by 0.8 Å", "r2SCAN_energies_along_it_eV": [0.0, 0.06, 0.27, 0.53, 0.25, 0.14]}, {"hop": 3, "between": ["B", "B"], "largest_moves": "Si by 2.5 Å, O by 1.1 Å and O by 1.1 Å", "r2SCAN_energies_along_it_eV": [0.0, 0.08, 0.33, 0.62, 0.98, 0.88, 0.84, 0.6, 0.18, 0.15, 0.0], "is_the_highest": true}], "a_sequence_of_hops_that_repeats": [1, 2, 2, 3, 1], "at_the_highest_saddle": "Nearest to the guest are 2 O at 1.69 to 1.72 Å.", "in_HSE06": "Its value is from another path than this one, which comes close in r²SCAN."}, "r2SCAN_as_relaxed_by_sites_in_the_supercell_eV": {"90": 1.19, "240": 0.98, "90, for the larger cell's form and saddle": 1.19}, "structures": {"about": "The cells are the host's r²SCAN ones. The atoms are those within 4.5 Å of the guest, in Å from it, as r²SCAN relaxed them. The saddle needn't lie beside the lowest form.", "space_group": "P-3m1 (164)", "conventional_cell_ang": [[3.936, 0.0, 0.0], [-1.968, 3.408, 0.0], [0.0, 0.0, 6.124]], "supercell_ang": [[15.743, 0.0, 0.0], [-7.872, 13.634, 0.0], [0.0, 0.0, 18.372]], "lowest_form": ["Si 0.00 0.00 0.00", "O -0.35 1.56 0.72", "O 1.52 0.47 -0.72", "La 1.84 0.55 1.96", "La -0.44 1.86 -1.96", "O -0.24 -2.90 -0.85", "O -2.39 -1.66 0.85", "La -2.39 0.51 1.80", "La 1.63 -1.82 -1.81", "La -0.36 -2.76 1.57", "La -2.21 -1.69 -1.57", "O 1.76 -1.83 2.01", "O -2.46 0.61 -2.01", "O -0.62 -0.51 3.27", "O -0.13 -0.79 -3.27", "O 3.60 1.69 0.93", "O -0.34 3.96 -0.93", "La 3.53 1.66 -1.50", "La -0.32 3.89 1.50", "O 1.67 2.81 -3.03", "O 1.60 2.85 3.03"], "highest_saddle": ["Si 0.00 0.00 0.00", "O -1.50 0.67 -0.41", "O 0.94 -0.52 -1.35", "La 1.79 -0.84 1.78", "La -0.69 0.78 -2.69", "La -2.52 -0.70 1.35", "La -0.53 2.76 0.95", "O 1.60 -2.89 0.54", "O -0.49 2.92 -1.58", "O 3.43 0.31 0.51", "O -0.51 -2.02 2.84", "O 1.63 1.66 2.81", "O -2.55 -0.71 -2.57", "La 1.43 -2.88 -1.98", "O -2.31 1.56 2.57", "O -2.52 -2.81 0.33", "La 3.30 0.44 -1.92", "La -0.49 -3.95 1.09", "O 1.47 3.88 0.41", "O 1.58 1.64 -3.52", "La -0.46 0.48 4.15", "O -0.25 -2.04 -3.70", "O -0.48 -4.05 -1.31", "La -2.45 -2.98 -2.09", "O -4.39 0.40 0.39", "La 3.39 2.67 1.11"]}, "warnings_in_any_run_including_those_set_aside": {"cutoff_below_recommended": "The cutoff of 420 eV is below the recommended 500 eV.", "neb_end_point": "The last end point has a residual force of 0.334 eV/Å, so the barrier from this end point is underestimated.", "barrier_in_doubt": "The path is highest at an end point, so it has no barrier, to the accuracy of force_tolerance.", "lost_moment": "An atom or the cell lost its initial magnetic moment."}, "run_times": ["a first look at one charge, with several r²SCAN relaxations side by side, in our DFT code (91 atoms): 604 s on 16 vCPUs (AMD EPYC).", "a stretch of the search, which is many r²SCAN relaxations and elastic bands, in our DFT code, 9 runs (91 to 241 atoms): 1,826 to 7,751 s each on 16 vCPUs (AMD EPYC).", "r²SCAN single point, in our DFT code, 2 runs (91 atoms): 33 to 70 s each on 16 vCPUs (AMD EPYC).", "r²SCAN single point, at the higher cutoff and on the finer mesh, in our DFT code, 6 runs (241 atoms): 153 to 249 s each on 16 vCPUs (AMD EPYC).", "relaxations in r²SCAN and then in HSE06, in our DFT code, 3 runs (91 atoms): 117 to 201 s each on 16 vCPUs (AMD EPYC).", "elastic bands in r²SCAN and then in HSE06, with their ends' relaxations, in our DFT code, 3 runs (91 atoms): 1,120 to 1,358 s each on 16 vCPUs (AMD EPYC).", "HSE06 single point, in our DFT code (91 atoms): 92 s on 16 vCPUs (AMD EPYC).", "r²SCAN single points that test a closed shell against spin-polarised states, in our DFT code (241 atoms): 620 s on 16 vCPUs (AMD EPYC).", "r²SCAN and HSE06 single points that test a closed shell against spin-polarised states, in our DFT code, 2 runs (91 atoms): 616 to 625 s each on 16 vCPUs (AMD EPYC)."]}